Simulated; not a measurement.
{"formula": "KSb(PO4)2", "space_group": "R-3", "property": "vacancy", "of": {"defect": "Sb vacancy", "charge": 0}, "method": {"name": "r²SCAN supercell, relaxed in a fixed cell", "program": "dft", "known_error": "In 25 pure metals the vacancy's energy was 0.3 eV from the measured one on average and up to 1.1 eV off, and five vacancies other than O's in compounds with a gap were 0.2 to 1.1 eV too low; no alloy or metallic compound was checked, and of magnetic compounds only two oxides, whose O vacancies were 0.3 and 0.9 eV too high."}, "notes": ["Only the neutral defect was calculated, though in a crystal with a gap a charged one may cost less.", "The values leave out spin–orbit coupling.", "The remaining notes are on the crystal's structure and ground state.", "The gap in r²SCAN is typically 20 to 30% too narrow, by our tests."], "structure": {"cell": {"a": 4.784, "c": 25.423}, "sites": [["K", "3a", 0, 0, 0], ["Sb", "3b", 0, 0, 0.5], ["P", "6c", 0, 0, 0.2355], ["O", "6c", 0, 0, 0.2936], ["O", "18f", 0.017, 0.3787, 0.8792]], "relaxed_in": "r²SCAN", "starting_structure": "a calculated one from the Materials Project"}, "values": {"formation_energy_with_its_atom_put_in_its_element_eV": null, "element_as": null, "change_of_net_moment_muB": null}, "ground_state": {"method": "r²SCAN", "program": "dft", "energy_above_hull_meV_per_atom": 0, "magnetic_order": "none"}, "notes_on_the_results": {"notes": ["Its energy isn't settled. One K lies 8.4 Å away, about as far as the supercell reaches, yet its bond to one O, which is 6.4 Å from the defect, goes from 2.94 to 3.22 Å. So the distortion may be that of the defect and its copies together, and a lone one's may differ. In a supercell of 84 atoms that repeats every 11.2 Å, the calculation gave 11.97 eV for the vacancy, against rhombohedral Sb (space group R-3m). The cell's net moment changed by 1.00 μB. A lone vacancy's energy in this crystal may be very different, so nothing here counts as a value. A learned potential (PET-OMat) gave DFT its first guess. Six further starting structures for DFT had a new bond or two between the vacancy's anions, or one anion moved into the empty site. Those gave no clearly lower form."]}, "run_times": {"this_property": ["The learned potential PET-OMat, relaxations of a supercell with a vacancy (83 atoms, 1 defect position): 3.1 min on 16 vCPUs (AMD EPYC).", "r²SCAN relaxation in a fixed cell, 17 runs (9 k-points): from 32 s (83 atoms, 10 steps) to 4.0 min (83 atoms, 37 steps) on 16 vCPUs (AMD EPYC), summing to 23 min.", "r²SCAN single point, 23 runs (83 atoms, spin-polarised): from 17 s (9 k-points) to 2.0 min (3×3×3 k-mesh) on 16 vCPUs (AMD EPYC), summing to 17 min.", "r²SCAN single point, 2 runs (12 atoms): 5 s (63 k-points) and 7 s (189 k-points) on 4 vCPUs (AMD EPYC).", "Together these used 12 vCPU-hours.", "Its runs, timed or not, include those on the perfect crystal, but not any shared ones behind its element's energy."]}}